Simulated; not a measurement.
{"formula": "MnSb4Se7", "space_group": "C2/m", "property": "refractive index and optical absorption", "method": {"name": "r²SCAN+rVV10 by independent particles, moved to HSE06's gap, without excitons, local fields, phonons or spin–orbit coupling", "program": "dft", "known_error": "We have no test on magnets, and in our tests on 54 other crystals with direct gaps over 1.2 eV, it missed the refractive index measured below the gap by 3% on average."}, "notes": ["In a magnet one shift for all transitions is crude, and those within an ion's own shell, which colour many such crystals, are missing. If p, d or f levels of Sb form a band edge, spin–orbit coupling mixes them, which can shrink the spread between polarisations.", "Spin–orbit coupling, which is left out, narrows the band gap by an estimated 0.13 eV, and may move the onsets by as much.", "HSE06 can hold up moments and open a false gap in a compound that is really a metal, as many with one d electron or a mixed valence are.", "The onsets share the error of HSE06's gap. In our tests on eight chalcogenides of divalent manganese, HSE06 missed the measured gap by 0.3 eV on average, and was about 1 eV too narrow in the one oxide.", "The remaining notes are on the crystal's structure and ground state.", "A non-collinear magnetic order, of which none was calculated, may be lower.", "Without a U, the gap in r²SCAN+rVV10 of a compound with moments on an open d shell can be several times too narrow.", "With spin–orbit coupling a gap in r²SCAN+rVV10 is usually too narrow, so it needn't be nearer the real one than the gap without.", "r²SCAN+rVV10 can choose the wrong magnetic order, or give one to a crystal that really has none."], "caution": "The crystal's structure or ground state is in some doubt; see the notes after the results.", "values": {"refractive_index_at_long_wavelengths": 4.31, "electronic_permittivity": 18.6, "refractive_index_at_589_nm": 4.62, "refractive_index_at_589_nm_by_polarisation": {"at 27° from c": 4.18, "along b": 4.92, "at 42° from a": 4.77}, "birefringence_at_long_wavelengths": 1.045, "birefringence_at_589_nm": 0.743, "abbe_number": null, "onset_of_direct_absorption_at_1_per_μm_eV": 0.96, "onset_above_band_gap_eV": 0.22, "onset_of_direct_absorption_at_10_per_μm_eV": 1.28, "direct_absorption_at_589_nm_per_μm": 44, "efficiency_of_an_ideal_solar_cell_0.5_μm_thick_by_direct_absorption_percent": 21.6}, "structure": {"cell": {"a": 13.26, "b": 4.017, "c": 12.392, "beta": 105.37}, "sites": [["Mn", "2a", 0, 0, 0], ["Sb", "4i", 0.1244, 0, 0.4365], ["Sb", "4i", 0.3277, 0, 0.1554], ["Se", "2d", 0, 0.5, 0.5], ["Se", "4i", 0.0261, 0, 0.8007], ["Se", "4i", 0.2599, 0, 0.6414], ["Se", "4i", 0.3504, 0, 0.9508]], "relaxed_in": "r²SCAN+rVV10", "starting_structure": "a calculated one, made by putting other elements into a structure from the Materials Project or the Crystallography Open Database and relaxing it with the learned potential PET-OMat"}, "ground_state": {"method": "r²SCAN+rVV10", "program": "dft", "energy_above_hull_meV_per_atom": 14, "magnetic_order": "antiferromagnetic"}, "notes_on_the_results": {"notes": ["Every transition is moved up by 0.18 eV, which makes the least direct gap 0.74 eV, as in HSE06. That is also its band gap.", "The transition across r²SCAN+rVV10's least direct gap is allowed: its Kane energy 2|p|²/m is 1.17 eV, as a mean over polarisations.", "Some polarisation reaches 1 per μm at 0.80 eV, and at 1.13 eV all of them do, a spread of 0.33 eV. The first polarisation lies at 31° from a and the last at 38° from c, 81° apart.", "Up to 8 eV, the mean ε₂, smoothed by 0.1 eV, has a peak of 22 at 2.4 eV.", "Light of 589 nm lies above the direct gap, so the index there is the real part of a complex one, which we haven't tested and which can change fast with the wavelength. The mean index doesn't rise from 656 nm to 486, where it is 4.94 and 4.08, so it has no Abbe number.", "Sunlight (AM1.5G) offers 58.5 mA/cm² above the band gap of 0.74 eV, of which a film 500 nm thick on a mirror, with no reflection at its front, absorbs 51.7. With only the radiative loss of a perfect absorber with that gap, a film's efficiency would be 21.6%.", "The remaining notes are on the crystal's structure and ground state.", "The ground state's band edges weren't searched for again with spin–orbit coupling, so its gap with that may be too wide."]}, "run_times": {"this_property": ["HSE06 single point with band energies (24 atoms, 15 k-points, bands at 8 k-points, spin-polarised): 2.2 min on 32 vCPUs (AMD EPYC).", "PBEsol+U single point (24 atoms, 10 k-points, spin-polarised): 36 s on 4 vCPUs (Intel Xeon Platinum 8488C).", "HSE06 single point (24 atoms, 15 k-points, spin-polarised): 10 min on 16 vCPUs (AMD EPYC).", "r²SCAN+rVV10 single point with independent-particle optics, 2 runs (24 atoms, 60 k-points, spin-polarised): 85 s (1 k-point for the optics, 47 empty bands) and 2.5 h (124 empty bands, k·p interpolation between the k-points) on 16 vCPUs (AMD EPYC).", "Together these used 44 vCPU-hours."]}}